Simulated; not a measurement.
{"formula": "Ca3Zn4Ga2", "space_group": "C2/m", "property": "electric field gradients and quadrupole couplings", "method": {"name": "r²SCAN", "program": "dft", "known_error": "In our tests on 74 crystals, 83 quadrupole couplings of various elements lay typically 10% from the measured ones, and within 25% four times in five, though small ones can be far off."}, "notes": ["The gradients are for atoms at rest. Vzz is the tensor's principal value of largest size. A coupling is the size of eQVzz/h, for the isotope's tabulated quadrupole moment Q (Stone, IAEA, INDC(NDS)-0833, 2021). A site's number counts its element's sites in the structure's order."], "caution": "Some of these results are doubtful; see the notes after them.", "structure": {"cell": {"a": 10.785, "b": 4.361, "c": 8.609, "beta": 107.76}, "sites": [["Ca", "2a", 0, 0, 0], ["Ca", "4i", 0.3861, 0, 0.6301], ["Zn", "4i", 0.0894, 0, 0.6345], ["Zn", "4i", 0.2828, 0, 0.9318], ["Ga", "4i", 0.2938, 0, 0.2428]], "relaxed_in": "r²SCAN", "starting_structure": "a calculated one from the Alexandria database"}, "values": {"sites": {"Ca1": {"Vzz_1e21_V_per_m2": 2.7, "asymmetry": 0.51, "isotope": "43Ca", "quadrupole_coupling_size_MHz": 2.66, "highest_NQR_line_MHz": 0.555}, "Ca2": {"Vzz_1e21_V_per_m2": 1.51, "asymmetry": 0.2, "isotope": "43Ca", "quadrupole_coupling_size_MHz": 1.49, "highest_NQR_line_MHz": 0.318}, "Zn1": {"Vzz_1e21_V_per_m2": 3.69, "asymmetry": 0.13, "isotope": "67Zn", "quadrupole_coupling_size_MHz": 10.9, "highest_NQR_line_MHz": 3.26}, "Zn2": {"Vzz_1e21_V_per_m2": 3.33, "asymmetry": 0.1, "isotope": "67Zn", "quadrupole_coupling_size_MHz": 9.83, "highest_NQR_line_MHz": 2.94}, "Ga": {"Vzz_1e21_V_per_m2": 4.46, "asymmetry": 0.18, "Vzz_axis": "at 82° to its shortest bond (to Zn)", "isotope": "69Ga", "quadrupole_coupling_size_MHz": 18.4, "highest_NQR_line_MHz": 9.26}}}, "ground_state": {"method": "r²SCAN", "program": "dft", "energy_above_hull_meV_per_atom": 81, "magnetic_order": "none"}, "notes_on_the_results": {"notes": ["By Löwdin's projections, Ga's p orbital along the axis of Vzz holds 1.09 electrons, and the two across it 1.13 each on average. These counts move charge from anions to cations, so they compare only between sites with like neighbours, and to about 0.03 electron. In our tests an imbalance of under 0.2 electron followed the gradient poorly.", "At Ca1, Ca2, Zn1 and Zn2, a coarser mesh of k-points may change the gradient by up to a quarter, or by 0.04 × 10²¹ V/m² where it is small.", "The remaining notes are on the crystal's structure and ground state.", "Another structure of this formula, one from Alexandria in space group C2/m too but with its atoms arranged differently, lies 59 meV per atom below the crystal."]}, "run_times": {"this_property": ["r²SCAN single point with electric field gradients, 2 runs (9 atoms): 21 s (960 k-points) and 70 s (2,304 k-points) on 16 vCPUs (Intel Xeon).", "r²SCAN single point (9 atoms, 480 k-points): 11 s on 16 vCPUs (AMD EPYC).", "Together these used 27 vCPU-minutes."]}}